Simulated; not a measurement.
{"step": "SiH2N(C(CH3)(NCH(CH3)2))(CH(CH3)2)* → SiHN(C(CH3)(NCH(CH3)2))(CH(CH3)2)* + H*", "face": "NiSi(111)", "about": "Part of a network of reactions for the thermal atomic layer deposition of NiSi on itself. The slab was cut from the crystal at rev-vdW-DF2's lattice (a = 5.156, b = 3.364, c = 5.600 Å), and is 8.2 Å thick, with its lowest 57% of atoms held and Ni and Si outermost. In rev-vdW-DF2 it had the lowest surface energy, by only 1 to 3%, of 39 endings of 9 low-index faces that aren't polar, each in its smallest cell, at chemical potentials midway between those of the film's equilibria with its two neighbouring solids. In rev-vdW-DF2's tests of this slab with Cl, CO and an adatom, a finer k-mesh than the energies' moved an energy of adsorption by up to 0.01 eV (0.8%), a wider cell (where the site was the same) by 0.009 eV (0.7%), and more held layers by 0.03 eV (2.3%), where the percentages are of those energies' mean size.", "method": "Plane-wave PAW DFT in our DFT code. rev-vdW-DF2 made the structures and vibrations, from starts that learned potentials proposed, and r²SCAN+rVV10, optB88-vdW and RPBE are single points on those structures. optB88-vdW is close kin to rev-vdW-DF2, so their agreement shows little, and RPBE has no dispersion, so it binds large fragments too weakly. A star marks what is adsorbed. Each fragment is alone in its cell on a clean face, where a film that grows is crowded and rough. Energies are electronic, with no zero-point energy unless they say so. The slab is Ni56Si64, with its lowest 68 atoms held, in a cell of 1.54 nm² by 27.5 Å, with a dipole correction. Its k-mesh is 2×2 shifted for structures and 3×3 shifted for energies, which are extrapolated from a Gaussian smearing of 0.2 eV. Each energy had a search for lower electronic states. rev-vdW-DF2's also tested for a magnet, and the other methods have spin only where it found one. Wavenumbers are with the slab held still, so by the reduced mass the stretch of a bond to one of its atoms is too low, by up to about half where that atom is much the lighter. Reactants and products are each at their lowest found, and apart, from runs that aren't among those timed here. Atoms count as bonded within 1.22 times the sum of their covalent radii plus 0.1 Å, and hollows of different stacking aren't told apart.", "search": "The learned potential PET-MAD began 18 scans and 40 guesses with the bonds half made, and refined the lowest, which it also tried at 24 other places. Another learned potential climbed from 32 copies of the lowest tops. DFT tried 2 of the lowest paths, and a lower one may exist. Moves between sites and conformers are taken to be faster than the step. One calculator jumped between all these structures, which is the likely cause of any warning on its trajectory's energy.", "known_errors": ["Against 15 barriers of small molecules on Ru, Rh, Ir and NiAl, derived from measurements (three are those of functionals that match molecular beams, one of them RPBE), the mean absolute error was 0.41 eV (46% of the mean size) in rev-vdW-DF2, 0.50 (55%) in r²SCAN+rVV10, 0.35 (39%) in optB88-vdW and 0.16 (18%) in RPBE. On average rev-vdW-DF2 put the 7 from the gas 0.56 eV (77%) too low, the 5 splittings on the surface 0.29 eV (31%) too low and the 3 recombinations 0.28 eV (22%) too high. In rev-vdW-DF2, 29 differences between them of over 0.2 eV (0.87 on average) were 58% off, and 86% had the right sign. So rev-vdW-DF2 missed our pass mark (0.2 eV and 25%, with differences under 50% off and 85% right in sign). RPBE met it. Trends between faces are barely tested. No measured case had a halogen, a precursor or a large ligand, or was on Mo or a silicide.", "A random 162 steps were searched again on PET-MAD alone, about three times as hard and from another seed. In rev-vdW-DF2 its top was over 0.1 eV lower (about 14% of a typical barrier) in 24, and that much higher in 11. Only 10 of the lower ones were converged saddles that lead to the products, and those were at most 0.5 eV lower.", "As a test of the program alone, VASP made r²SCAN+rVV10 single points on the same structures for 1099 steps of smaller fragments without spin. Its barriers differed from our DFT code's by a mean 0.004 eV (0.6% of their mean size), and by at most 0.03."], "outcome": "The top is a saddle that was converged on DFT's forces, with a negative curvature along its mode. DFT relaxations from its two sides gave the structures before and after it. Those could stop at 0.05 eV/Å, so either may be a shelf and no true minimum.", "top_above_the_reactants_eV": {"rev-vdW-DF2": 0.17, "r²SCAN+rVV10": 0.02, "optB88-vdW": 0.31, "RPBE": 0.26, "range": "0.29 eV, 153% of their mean size (0.29 eV without RPBE)"}, "reaction_energy_eV": {"rev-vdW-DF2": -0.57, "r²SCAN+rVV10": -0.83, "optB88-vdW": -0.45, "RPBE": -0.6, "range": "0.38 eV, 62% of their mean size (0.38 eV without RPBE)", "signs": "agree"}, "rates": {"about": "By transition-state theory, at kT/h over the highest in free energy of the top and the two sides, with no tunnelling, diffusion or count of equivalent paths. Where two fragments meet, a constant is per site, and is to be multiplied by both coverages. The adsorbate's atoms vibrate harmonically on a rigid slab, with imaginary modes and those under 50 cm⁻¹ raised to that, which understates the entropy of what is loosely bound.", "°C": [200, 300, 400], "forward": {"rev-vdW-DF2_zero_point_change_to_the_top_eV": -0.06, "rev-vdW-DF2_prefactor_over_the_top_at_300_°C_per_s": "1.3e+12", "log10_rate_constant_per_s": {"rev-vdW-DF2": [10.9, 11.1, 11.3], "r²SCAN+rVV10": [12.5, 12.4, 12.4], "optB88-vdW": [9.4, 9.9, 10.3], "RPBE": [9.9, 10.3, 10.6], "range": [3.1, 2.5, 2.1], "range_without_RPBE": [3.1, 2.5, 2.1]}}, "backward": {"rev-vdW-DF2_zero_point_change_to_the_top_eV": -0.04, "rev-vdW-DF2_prefactor_over_the_top_at_300_°C_per_s": "6.4e+12", "log10_rate_constant_per_s": {"rev-vdW-DF2": [5.2, 6.6, 7.5], "r²SCAN+rVV10": [4.0, 5.6, 6.7], "optB88-vdW": [5.0, 6.4, 7.4], "RPBE": [3.9, 5.5, 6.6], "range": [1.3, 1.1, 0.9], "range_without_RPBE": [1.2, 1.0, 0.8]}}}, "in_rev-vdW-DF2": {"apart": {"SiH2N(C(CH3)(NCH(CH3)2))(CH(CH3)2)*": "N to 1 Si; Si to 1 Ni", "SiHN(C(CH3)(NCH(CH3)2))(CH(CH3)2)*": "N to 1 Si; Si to 1 Ni and 3 Si", "H*": "H to 1 Si"}, "along_the_path": {"before": {"eV_against_the_top_on_the_structures_mesh": -0.03, "parting_Si18–H19_Å": 1.75, "bonded": "N to 1 Si; Si to 1 Ni and 2 Si; H to 1 Ni"}, "top": {"eV_against_the_top_on_the_structures_mesh": 0.0, "parting_Si18–H19_Å": 2.21, "bonded": "N to 1 Si; Si to 1 Ni and 3 Si; H to 1 Ni"}, "after": {"eV_against_the_top_on_the_structures_mesh": -0.19, "parting_Si18–H19_Å": 3.05, "bonded": "N to 1 Si; Si to 1 Ni and 3 Si; H to 1 Ni and 1 Si"}}, "at_the_top": {"bonds_to_the_slab_Å": {"N6–Si(s)": [1.88], "Si18–Ni(s)": [2.2], "Si18–Si(s)": [2.31, 2.86, 2.88], "H19–Ni(s)": [1.52]}, "own_bonds_Å": {"C1–C5": 1.5, "C5–N6": 1.34, "N6–C7": 1.5, "C7–C9": 1.53, "C7–C13": 1.53, "C5–N17": 1.34, "N17–Si18": 1.85, "Si18–H20": 1.51, "N17–C21": 1.5, "C21–C23": 1.53, "C21–C27": 1.53}, "bader_charge_e": -0.19, "bader_charges_e": {"C1": 0.02, "C5": 1.03, "N6": -1.36, "C7": 0.3, "C9": 0.02, "C13": 0.01, "N17": -1.38, "Si18": 1.5, "C21": 0.31, "C23": 0.02, "C27": 0.03}, "work_function_eV": {"clean": 4.92, "with_it": 3.7}, "d_band_centre_of_the_bonded_atoms_when_clean_eV": -2.01, "largest_move_of_a_slab_atom_Å": 0.76, "wavenumbers_cm-1": "331i 43 53 63 70 115 129 141 156 166 185 193 207 217 234 252 260 283 319 323 348 384 399 413 429 456 491 530 565 577 591 720 784 812 825 881 904 907 915 931 936 995 1014 1031 1106 1113 1117 1120 1153 1165 1295 1299 1324 1344 1352 1354 1359 1370 1374 1411 1424 1427 1432 1435 1442 1445 1447 1452 1462 1464 1502 1778 1993 2895 2901 2930 2940 2943 2947 2976 2991 3006 3008 3008 3015 3018 3022 3029 3066 3113", "structure_Å": "C1 0.00 0.00 4.19; H2 -0.83 0.59 4.58; H3 0.88 0.66 4.14; H4 0.20 -0.81 4.90; C5 -0.33 -0.54 2.82; N6 -0.87 0.27 1.90; C7 -1.54 1.56 2.27; H8 -1.86 1.95 1.29; C9 -2.83 1.35 3.07; H10 -3.39 2.30 3.08; H11 -3.46 0.59 2.59; H12 -2.65 1.06 4.11; C13 -0.63 2.65 2.84; H14 -0.52 2.60 3.93; H15 -1.08 3.63 2.59; H16 0.37 2.62 2.37; N17 -0.05 -1.82 2.53; Si18 -0.70 -2.79 1.11; H19 -2.67 -1.80 1.39; H20 -0.70 -4.15 1.78; C21 0.99 -2.62 3.26; H22 1.26 -3.40 2.52; C23 2.30 -1.88 3.54; H24 3.11 -2.62 3.65; H25 2.57 -1.23 2.69; H26 2.28 -1.27 4.45; C27 0.43 -3.37 4.47; H28 0.17 -2.71 5.31; H29 1.18 -4.09 4.83; H30 -0.47 -3.94 4.19; Si(s) -0.85 -0.13 0.06; Si(s) 0.93 -2.34 -0.47; Si(s) -2.65 -4.33 -0.36; Ni(s) -2.36 -1.97 -0.08"}}, "notes": ["Whatever has over nine atoms other than H is in a wider cell than the rest. Each energy is taken against its own cell's clean slab."], "doubts": ["Some of these results are doubtful; see the notes after them."], "notes_on_the_results": {"doubts": ["SiHN(C(CH3)(NCH(CH3)2))(CH(CH3)2)* moves an atom of the slab by 0.79 Å, so it doesn't simply lie on the face as that was cut.", "The top moves an atom of the slab by 0.76 Å, so it doesn't simply lie on the face as that was cut."]}, "run_times": ["a search for a fragment's poses with the learned potential PET-MAD (150 atoms): 1,849 s on 16 vCPUs (Intel Xeon).", "a search for a step's saddles with the learned potential PET-MAD (150 atoms): 1,204 s on 16 vCPUs (Intel Xeon).", "rev-vdW-DF2 search for a saddle and its ends in our DFT code, with the learned potential PET-MAD choosing the steps (150 atoms): 1,440 s on 16 vCPUs (Intel Xeon).", "rev-vdW-DF2 relaxation of a slab in our DFT code (120 atoms): 55 s on 16 vCPUs (AMD EPYC).", "rev-vdW-DF2 single point on a slab in our DFT code, with a search for lower electronic states, 3 runs (120 to 150 atoms): 36 to 2,716 s each on 16 vCPUs (AMD EPYC, Intel Xeon).", "r²SCAN+rVV10 single point on a slab in our DFT code, with a search for lower electronic states, 2 runs (120 to 150 atoms): 214 to 241 s each on 16 vCPUs (AMD EPYC).", "optB88-vdW single point on a slab in our DFT code, with a search for lower electronic states, 2 runs (120 to 150 atoms): 69 to 337 s each on 16 vCPUs (AMD EPYC, Intel Xeon).", "RPBE single point on a slab in our DFT code, with a search for lower electronic states, 2 runs (120 to 150 atoms): 54 to 94 s each on 16 vCPUs (AMD EPYC, Intel Xeon).", "searches for saddles and their ends with a learned potential, and not DFT (150 atoms): 35 s on one shared H100.", "rev-vdW-DF2 force constants of an adsorbate by finite differences in our DFT code, 5 runs (150 atoms): 1,077 to 2,474 s each on 16 vCPUs (AMD EPYC, Intel Xeon)."]}